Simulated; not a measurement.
{"title": "Diffusion of Hf through Os, by vacancies", "series": ["Guests in Os, on the host's site", "Hf in elemental metals, on the host's site"], "method": "Plane-wave PAW DFT in our DFT code, in a neutral periodic cell of the ideal crystal, of fixed size, at 0 K, with no zero-point energy or spin–orbit coupling. The learned potential PET-OMat-S 1.0 proposed starting structures, and gives none of the values. r²SCAN relaxed them with quicker settings: a 3×3×2 k-mesh, a smearing of 0.2 eV, coarser grids, larger cores for a host's late metals, and plane waves that fade out around 390 eV. r²SCAN's energies are single points at those structures, on a 6×6×5 mesh (interpolated from a coarser one) with that cutoff at 570 eV and a search for lower electronic and magnetic states, and are extrapolated from a smearing of 0.1 eV to none. PBEsol, RPBE and optB86b-vdW gave single points on the coarse mesh, with spin only where r²SCAN has moments and with those structures stretched to each one's own lattice, and take r²SCAN's correction for the mesh.", "search": "The potential found 7 forms and tried 35 paths between them. r²SCAN then made 8 relaxations, screened the saddles that could matter by single points, and made 7 climbing-image elastic bands, from bent starts. No saddle's vibrations were calculated. The search allows one vacancy, within 4.9 Å of the guest, and at most one host atom on a wrong site, so it leaves out clusters of vacancies. This is diffusion through the perfect lattice, while in a real film grain boundaries are often much faster.", "definitions": "The migration barrier is the highest saddle of the lowest path found on which the guest can travel without end, over the defect's lowest form. The pair has to travel as a whole, so the vacancy must also get round the guest, or leave it and come back. A binding energy is positive where the two attract. The activation energies are the highest saddle over the lone guest on its site, with and without the cost of making the vacancy, and hold at low temperature while few guests are paired. But where a vacancy costs less than the binding energy, most guests on these sites are paired in equilibrium, so the one with equilibrium vacancies counts from the pair, and equals the migration barrier. Clusters aren't allowed for. A guest that prefers another sort of site has to pay that difference too. A removed host atom joins the host. A relaxation volume is by how much the defect would swell the crystal at a fixed shape (which the bulk modulus also assumes), and directions are on the conventional cell's three axes.", "known_errors": "Against measurements, the main method's activation energies were 7% off on average (0.23 eV, and at worst 32% too low, for Pt in Pt) for self-diffusion in 9 metals, and 6% off on average (0.22 eV, and at worst 17% too high, for Al in Zr) for 14 solutes in Ni, W, Ti and Zr. Differences between guests in one host were off by 0.28 eV, which is 74% of their mean size, and 10 of the 11 over 0.3 eV had the right sign. That misses our mark for the differences. The barrier wasn't checked apart from the other terms. In tests, a final mesh 1.6 times as dense moved 9 barriers by 0.01 eV on average (0.4% of their size, and 0.03 eV at most), and 21 vacancies' formation energies by 0.03 eV on average (1.4% of their size, and 0.13 eV at most). Cells of twice the size moved 14 barriers by 0.09 eV on average (3.0% of their size, and 0.39 eV at most), and 12 vacancies' formation energies by 0.07 eV on average (2.3% of their size, and 0.29 eV at most). VASP in our DFT code's place moved 7 barriers by 0.01 eV on average (0.3% of their size, and 0.02 eV at most), and 4 vacancies' formation energies by 0.01 eV on average (0.3% of their size, and 0.02 eV at most). The search can miss a lower path or form. Of 53 routes that a test searched again, twice as hard and with other potentials, 4 ended with a saddle or a resting form over 0.1 eV lower, and 2 with one that much higher, by up to 23% of the barrier. Binding energies are less sure in proportion. The denser mesh moved 7 of them by 0.03 eV on average (9% of their size, and 0.06 eV at most), and the larger cells moved 10 by 0.04 eV (10%, and 0.14 eV at most).", "host": {"name": "Os", "structure": "hexagonal close-packed", "space_group": "P6_3/mmc (194)", "r²SCAN lattice constants, Å": [2.738, 2.738, 4.318], "r²SCAN bulk modulus, GPa": 427, "supercell": "96 sites, at least 10.95 Å from their images"}, "values": {"migration barrier, eV": {"r²SCAN": 3.17, "PBEsol": 3.2, "RPBE": 2.94, "optB86b-vdW": 3.03}, "vacancy's formation energy, eV": {"r²SCAN": 3.27, "PBEsol": 3.48, "RPBE": 3.08, "optB86b-vdW": 3.31}, "activation energy with equilibrium vacancies, eV": {"r²SCAN": 6.04, "PBEsol": 6.28, "RPBE": 5.63, "optB86b-vdW": 5.98}, "binding energy of the lowest pair, eV": {"r²SCAN": 0.4, "PBEsol": 0.4, "RPBE": 0.39, "optB86b-vdW": 0.36}, "activation energy at a fixed concentration of vacancies, eV": {"r²SCAN": 2.76, "PBEsol": 2.8, "RPBE": 2.55, "optB86b-vdW": 2.67}, "r²SCAN binding energy of a pair 4.71 Å apart, partly with the quicker settings, eV": -0.02, "the path's highest hop that moves the guest": {"in which": "the guest moves 2.38 Å", "its top over the lowest pair, eV": {"r²SCAN": 1.62, "PBEsol": 1.6, "RPBE": 1.49, "optB86b-vdW": 1.6}}, "directions": "That barrier is for travel within the (0 0 1) plane or any equivalent. A vacancy that goes further than 4.9 Å from the guest wasn't tried, and might open more directions at that barrier.", "migration barrier in all three dimensions (an upper bound), eV": {"r²SCAN": 3.29, "PBEsol": 3.33, "RPBE": 3.07, "optB86b-vdW": 3.14}, "agreement": "r²SCAN, PBEsol, RPBE and optB86b-vdW put the migration barrier from 2.94 to 3.20 eV, a spread of 8% of r²SCAN's value."}, "rates": {"about": "Each is log₁₀ of a rate in s⁻¹, as ν exp(−E/kT) with that functional's energy. ν is 3.3 THz, the frequency in a sine-shaped well of the limiting hop's r²SCAN height, length and mass. That leaves out the entropy and the number of equivalent hops, which can add two or more decades, and an error of 0.1 eV is 0.75 decades at 400 °C.", "one pair's passages over the highest saddle": {"100 °C": {"r²SCAN": -30.3, "PBEsol": -30.6, "RPBE": -27.1, "optB86b-vdW": -28.4}, "400 °C": {"r²SCAN": -11.2, "PBEsol": -11.4, "RPBE": -9.5, "optB86b-vdW": -10.2}, "800 °C": {"r²SCAN": -2.4, "PBEsol": -2.5, "RPBE": -1.3, "optB86b-vdW": -1.7}}, "one guest atom's, with equilibrium vacancies": {"100 °C": {"r²SCAN": -69.0, "PBEsol": -72.2, "RPBE": -63.5, "optB86b-vdW": -68.2}, "400 °C": {"r²SCAN": -32.7, "PBEsol": -34.5, "RPBE": -29.6, "optB86b-vdW": -32.2}, "800 °C": {"r²SCAN": -15.8, "PBEsol": -16.9, "RPBE": -13.9, "optB86b-vdW": -15.5}}}, "the lowest form, in r²SCAN": {"form": "The guest is on a site of Os, 0.19 Å from its centre. Empty site: Os (2.5 Å from the guest).", "guest's nearest atoms' distances, Å": {"Os": [2.68, 2.68, 2.71, 2.71, 2.79, 2.79, 2.8, 2.85, 2.85, 2.87, 2.87]}, "guest's Bader charge, e": 1.72, "guest's Bader volume, Å³": 11.4, "guest's moment, μB": 0.0, "relaxation volume, Å³": 1.3, "atoms around the guest (x y z from it, Å)": "Os -0.12 1.70 2.07; Os -1.53 -0.74 2.07; Os 2.71 0.04 -0.19; Os 1.32 -2.36 -0.19; Os 1.31 2.45 -0.15; Os -1.47 -2.36 -0.15; Os 1.30 -0.75 -2.36; Os -0.09 1.64 -2.33; Os -1.46 -0.74 -2.33; Os -1.48 2.45 -0.16; Os -2.86 0.06 -0.16"}, "the highest saddle, in r²SCAN": {"on a hop in which": "an atom of Os moves 2.66 Å", "that atom's nearest atoms' distances, Å": {"Os": [2.42, 2.46, 2.47, 2.56, 2.85, 2.85, 2.85, 2.85]}, "guest's nearest atoms' distances, Å": {"Os": [2.69, 2.69, 2.72, 2.75, 2.75, 2.75, 2.81, 2.81, 2.85, 2.89, 2.91]}, "guest's Bader charge, e": 1.7, "guest's Bader volume, Å³": 11.3, "guest's moment, μB": 0.0, "relaxation volume, Å³": 4.5, "atoms around the guest (x y z from it, Å)": "Os 1.21 -0.83 2.25; Os 1.22 -0.84 -2.25; Os 1.18 -2.45 0.00; Os 1.18 2.48 0.00; Os -0.20 1.63 2.20; Os -0.20 1.63 -2.21; Os -1.57 -0.78 2.19; Os -1.57 -0.77 -2.20; Os -1.56 -2.38 0.00; Os -1.60 2.40 0.00; Os -2.91 0.02 0.00"}, "path": {"about": "Energies here are r²SCAN's with the quicker settings, over form A, which is the lowest with the final ones. These hops can be repeated without end, and each round advances the guest by 2.37 Å along [1 -1 0] on average.", "forms": {"A": {"energy, eV": 0.0, "form": "The guest is on a site of Os, 0.19 Å from its centre. Empty site: Os (2.5 Å from the guest)."}, "B": {"energy, eV": 0.14, "form": "The guest is on a site of Os, 0.18 Å from its centre. Empty site: Os (2.6 Å from the guest)."}, "C": {"energy, eV": 0.46, "form": "The guest is on a site of Os, 0.01 Å from its centre. Empty site: Os (4.7 Å from the guest)."}, "D": {"energy, eV": 0.47, "form": "The guest is on a site of Os, 0.0 Å from its centre. Empty site: Os (4.7 Å from the guest)."}}, "hops": [{"from": "B", "to": "C", "in which": "an atom of Os moves 2.66 Å", "top, eV": 3.24}, {"from": "C", "to": "B", "in which": "an atom of Os moves 2.66 Å", "top, eV": 3.24}, {"from": "B", "to": "D", "in which": "an atom of Os moves 2.68 Å", "top, eV": 3.17}, {"from": "D", "to": "B", "in which": "an atom of Os moves 2.68 Å", "top, eV": 3.17}, {"from": "B", "to": "B", "in which": "the guest moves 2.38 Å", "top, eV": 1.68}]}, "run_times": ["r²SCAN relaxation of the perfect supercell, in our DFT code (96 atoms): 90 s on 16 vCPUs (AMD EPYC).", "r²SCAN single points at the full cutoff, on the fine mesh with a search for lower electronic states, and on the coarse mesh, in our DFT code, 2 runs (95 to 96 atoms): 1,422 to 1,762 s each on 16 vCPUs (AMD EPYC).", "single points in PBEsol, RPBE, optB86b-vdW, in our DFT code, 2 runs (95 to 96 atoms): 238 to 382 s each on 8 vCPUs (AMD EPYC).", "relaxations of a reference crystal or molecule in each functional, in our DFT code, 4 runs (2 atoms): 12 to 38 s each on 8 vCPUs (AMD EPYC).", "a search for forms and paths with the learned potential PET-OMat-S 1.0, which only proposes structures (95 atoms): 180 s on 8 vCPUs (AMD EPYC).", "a stretch of the search for the lowest path, which is many r²SCAN relaxations and elastic bands, in our DFT code (95 atoms): 164 s on one H100.", "r²SCAN single points at the full cutoff, on the fine mesh with a search for lower electronic states, and on the coarse mesh, in our DFT code, 6 runs (95 to 96 atoms): 41 to 66 s each on one H100.", "single points in PBEsol, RPBE, optB86b-vdW, in our DFT code, 2 runs (95 to 96 atoms): 13 to 67 s each on one H100.", "a search for single sites' forms with the learned potential PET-OMat-S 1.0, which only proposes structures, 2 runs (95 to 96 atoms): 45 to 122 s each on 4 vCPUs (AMD EPYC).", "r²SCAN relaxations of one site, in our DFT code, 2 runs (95 to 96 atoms): 135 to 230 s each on 8 vCPUs (AMD EPYC, AMD EPYC 9755)."]}